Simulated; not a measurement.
{"formula": "CaAl2Si2O7(OH)2·H2O", "space_group": "Cmcm", "property": "the elastic constants, and the bulk, shear and Young's moduli", "method": {"name": "small strains, starting from the crystal as relaxed in optB86b-vdW", "program": "VASP 6.6.1", "run_in": "optB86b-vdW", "as_run": ["VASP strained the relaxed crystal, in optB86b-vdW."], "in_general": "The cell is strained slightly along each independent direction, its atoms are relaxed, and the elastic constants are read from the stresses, in the ground state's own method and magnetic order. The moduli are Hill's means for a dense polycrystal at 0 K. They say how a perfect crystal gives at first, and nothing of when it yields or breaks. Our DFT code, VASP or ABINIT gives the forces and stresses, and our own scripts fit the constants to them. Outside our DFT code they also relax the atoms, and they correct VASP's stress for its cutoff."}, "notes": ["VASP strained the relaxed crystal, in optB86b-vdW."], "caution": "Some of these results are doubtful; see the notes after them.", "structure": {"cell": {"a": 5.844, "b": 8.849, "c": 13.187}, "sites": [["Ca", "4c", 0, 0.1645, 0.25], ["Al", "8d", 0.25, 0.25, 0], ["H", "8f", 0, 0.033, 0.565], ["H", "8f", 0, 0.1649, 0.6875], ["Si", "8f", 0, 0.4825, 0.6328], ["O", "4c", 0, 0.447, 0.25], ["O", "4c", 0, 0.8962, 0.25], ["O", "8f", 0, 0.142, 0.5526], ["O", "8f", 0, 0.3603, 0.0642], ["O", "16h", 0.231, 0.3816, 0.6162]], "relaxed_in": "optB86b-vdW", "starting_structure": "a measured one from the Crystallography Open Database"}, "values": {"bulk_modulus_in_GPa": null, "shear_modulus_in_GPa": null, "Young's_modulus_in_GPa": null}, "notes_on_the_results": {"notes": ["Stiffness: a strain of about 1% moves atoms by up to 0.28 Å, too far for the stresses to be taken as linear in it, so there are no reliable elastic constants. The crystal is very soft along that motion, or unstable. Atoms of the site O2 move furthest, one of them roughly along a, under the strain ε₃ = −1%, ε₆ = +1.5% (x along a and y in the plane of a and b).", "A linear fit to the stresses all the same gives, in GPa, C₁₁ = 229, C₁₂ = 60.3, C₁₃ = 63.9, C₂₂ = 224, C₂₃ = 75.9, C₃₃ = 280, C₄₄ = 58.7, C₅₅ = 61.0, C₆₆ = −44.1 (atoms relaxed under strains of about 1%, x along a and y in the plane of a and b). By those the crystal would be mechanically unstable. These numbers may be far off, and don't count as results."]}, "run_times": {"this_calculation": ["The learned potential PET-OMat, finite-difference Hessian to precondition DFT's relaxation, 6 runs (38 atoms): 13 to 16 s each on 4 vCPUs (Intel Xeon), summing to 83 s.", "VASP, optB86b-vdW relaxation in a fixed cell for the elastic constants, 6 runs (38 atoms, 64 k-points): from 9.3 min (4 steps) to 28 min (10 steps) on 32 vCPUs, summing to 95 min.", "Together these used 51 vCPU-hours."]}}